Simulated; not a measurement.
{"formula": "InSb", "space_group": "F-43m", "property": "sound speeds, the Debye temperature, and rough estimates of the thermal conductivity", "method": {"name": "Christoffel's equation for sound, starting from the crystal as relaxed in BLYP", "program": "dft", "run_in": "BLYP", "by_quantity": ["Debye temperature, longitudinal speed of sound, transverse speed of sound: BLYP, from the elastic constants"], "in_general": "The elastic constants, from strained cells in the ground state's own method, give the speeds and the Debye temperature. Cahill's model gives the conductivity of a glass, and Slack's formula a rough one for the crystal, with no scattering calculated and the anharmonicity guessed from Poisson's ratio. In our test on 51 measured crystals, with r²SCAN's elastic constants, Slack's was typically off by a factor of 2.6, either way. The ground state's own program gives the stresses. Our own scripts fit the elastic constants to them, and apply the published formulas."}, "structure": {"cell": {"a": 6.785}, "sites": [["In", "4a", 0, 0, 0], ["Sb", "4c", 0.25, 0.25, 0.25]], "relaxed_in": "BLYP", "starting_structure": "a measured one from the Crystallography Open Database"}, "values": {"longitudinal_sound_speed_of_a_polycrystal_in_km/s": 3.26, "shear_sound_speed_of_a_polycrystal_in_km/s": 1.9, "Debye_mean_of_the_sound_speeds_in_km/s": 2.09, "highest_sound_speed_in_any_direction_in_km/s": 3.46, "lowest_sound_speed_in_any_direction_in_km/s": 1.57, "acoustic_impedance_of_a_polycrystal_in_MRayl": 16.4, "Debye_temperature_from_the_elastic_constants_in_K": 183, "least_lattice_thermal_conductivity_at_300_K_by_Cahill's_model_in_W/(m_K)": 0.33, "lattice_thermal_conductivity_at_300_K_by_Slack's_formula_in_W/(m_K)": null}, "notes_on_the_results": {"notes": ["Sound, from the elastic constants by the DFT code's BLYP: in a polycrystal 3.26 km/s lengthwise and 1.90 in shear, from a bulk modulus of 29.2 GPa, a shear modulus of 18.1 GPa and a density of 5.03 g/cm³. Its acoustic impedance is 16.4 MRayl.", "The three waves' speeds in km/s are 3.01, 2.15 and 2.15 along a. Over all directions they range from 1.57 to 3.46.", "Debye temperature: 183 K, from a mean speed of 2.09 km/s, which is over the single crystal's directions and weights the slowest waves most.", "Cahill's model gives 0.33 W/(m K) at 300 K for the conductivity that its lattice would have as a glass, which is roughly the least that it could have.", "In BLYP it is a metal, whose electrons carry and scatter heat, so Slack's estimate is left out."]}, "run_times": {"this_calculation": ["BLYP relaxation in a fixed cell for the elastic constants, 2 runs (2 atoms, 17×17×17 k-mesh, 3 steps): 14 to 59 s each on 16 vCPUs (Intel Xeon)."]}}